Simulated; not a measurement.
{"formula": "LaCrSnO6", "space_group": "P-31c", "property": "magnetic ordering temperature, exchange couplings and magnons", "method": {"name": "r²SCAN+U (U = 1 eV on Cr) fit to collinear orders' energies, with a classical Monte Carlo", "program": "The DFT code and UppASD 6.0.2", "known_error": "On oxides and fluorides with a U it was mostly too low, and came within a quarter of the measured ordering temperature for 7 of 9 in our first test but only 1 of 11 in a second, where it gave 0.1 to 2 times the measured one, and it was far too high for a ferromagnetic iodide."}, "notes": ["The couplings are from the energies of collinear orders, with the relaxed crystal held. 10 runs were made, in cells of up to 36 atoms. The k-meshes have 48 to 108 points.", "The magnons are from linear spin-wave theory without anisotropy.", "The Curie–Weiss temperature is much rougher than an ordering temperature, and can have the wrong sign where couplings compete.", "A coupling's neighbours are the number of such pairs that an atom of its first site has, on average.", "With the same couplings, quantum spins S would have mean-field and Curie–Weiss temperatures (S + 1)/S times as large as these classical ones.", "With a U the couplings and magnons may still be too strong. Classical spins order too low, which can hide that in the temperature.", "The values leave out spin–orbit coupling.", "The remaining notes are on the crystal's structure and ground state.", "r²SCAN+U can choose the wrong magnetic order, or give one to a crystal that really has none."], "values": {"curie_temperature_K": 33, "mean_field_temperature_K": 41, "curie_weiss_temperature_K": 41, "model_keeps_the_order": true, "magnon_bandwidth_meV": 28, "spin_wave_stiffness_meV_Å2": 111, "exchange_stiffness_pJ_per_m": 0.37, "mean_spins_with_what_they_induce_μB": {"Cr": 1.0}, "chief_couplings": [{"pair": "Cr–Cr", "distance_Å": 5.2, "neighbours": 6, "J_meV": 1.0}, {"pair": "Cr–Cr", "distance_Å": 5.93, "neighbours": 6, "J_meV": 0.69}, {"pair": "Cr–Cr", "distance_Å": 7.89, "neighbours": 6, "J_meV": 0.07}]}, "structure": {"cell": {"a": 5.202, "c": 10.238}, "sites": [["La", "2b", 0, 0, 0], ["Cr", "2c", "1/3", "2/3", 0.25], ["Sn", "2d", "2/3", "1/3", 0.25], ["O", "12i", 0.0251, 0.3908, 0.1441]], "relaxed_in": "r²SCAN+U (U = 1 eV on Cr)", "starting_structure": "a calculated one from the Open Quantum Materials Database"}, "ground_state": {"method": "r²SCAN+U", "program": "dft", "energy_above_hull_meV_per_atom": 171, "magnetic_order": "ferromagnetic"}, "notes_on_the_results": {"notes": ["They are fitted to E = −Σ J e·e over pairs of unit vectors, so a positive J favours parallel spins. There are 3 couplings, out to 7.9 Å, which take in those of longer bonds. The fit misses the energies by 0.01 meV per spin, where those energies span 6.8 meV per spin.", "All of one atom's couplings add up to: Cr +10.6 meV.", "In the model this order is stable against every small turn, so no spiral, canting or other order lies lower.", "The remaining notes are on the crystal's structure and ground state.", "In our tests on oxides of tetravalent or pentavalent Cr, so narrow a gap in r²SCAN with a U was typically a quarter of HSE06's. So it may be several times too narrow, though the only one that we could set against measurement was too wide."]}, "run_times": {"this_property": ["r²SCAN+U single point, 2 runs (18 atoms, 108 k-points, spin-polarised): 18 to 34 s each on 4 vCPUs (AMD EPYC).", "r²SCAN+U single point, 8 runs (36 atoms, spin-polarised): from 14 s (48 k-points) to 45 s (54 k-points) on 16 vCPUs (AMD EPYC), summing to 3.3 min.", "UppASD, classical Heisenberg Monte Carlo temperature scan with the model's ground state and spin waves (2 spins and 18 couplings per cell, supercells of some thousands of spins): 27 s on 16 vCPUs (AMD EPYC).", "Together these used 63 vCPU-minutes."]}}